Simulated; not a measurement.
{"formula": "C14H6Dy2K2O18", "space_group": "P-1", "property": "electric field gradients and quadrupole couplings", "method": {"name": "r²SCAN+rVV10", "program": "our DFT code", "known_error": "In our tests on 74 crystals, 83 quadrupole couplings of various elements lay typically 10% from the measured ones, and within 25% four times in five, though small ones can be far off."}, "notes": ["The gradients are for atoms at rest. Vzz is the tensor's principal value of largest size. A coupling is the size of eQVzz/h, for the isotope's tabulated quadrupole moment Q (Stone, IAEA, INDC(NDS)-0833, 2021). A site's number counts its element's sites in the structure's order.", "Our tests had no ²H. Where water or a CH₃, NH₃ or NH₄ group turns, a measured coupling is an average, and can be far smaller.", "Any hyperfine field from the 4f moments of Dy is left out.", "The remaining notes are on the crystal's structure and ground state.", "Dy is calculated as trivalent, with its 4f electrons held in the core, so their moment and levels are left out. Its PAW file is pslibrary's, regenerated with an added f projector that was set by agreement with VASP.", "The gap in r²SCAN+rVV10 is usually too narrow, but the 4f levels that are left out, above all Pr's and Tb's, can really lie inside a wide gap, and make the real one narrower still."], "caution": "Some of these results are doubtful; see the notes after them.", "structure": {"cell": {"a": 6.595, "b": 7.467, "c": 10.795, "alpha": 100.51, "beta": 103.16, "gamma": 106.97}, "sites": [["K", "2i", 0.1271, 0.3745, 0.3956], ["Dy", "2i", 0.1336, 0.8467, 0.2464], ["H", "2i", 0.1367, 0.1748, 0.1101], ["H", "2i", 0.3667, 0.2298, 0.2248], ["H", "2i", 0.4388, 0.7857, 0.9363], ["C", "2i", 0.0316, 0.4373, 0.0449], ["C", "2i", 0.2926, 0.4793, 0.7261], ["C", "2i", 0.3659, 0.1306, 0.8062], ["C", "2i", 0.399, 0.4858, 0.8671], ["C", "2i", 0.4336, 0.3242, 0.904], ["C", "2i", 0.4655, 0.6599, 0.9643], ["C", "2i", 0.4835, 0.0995, 0.5085], ["O", "2i", 0.0071, 0.2658, 0.9878], ["O", "2i", 0.1019, 0.5149, 0.1662], ["O", "2i", 0.1083, 0.3442, 0.6627], ["O", "2i", 0.1616, 0.0349, 0.7565], ["O", "2i", 0.2116, 0.1378, 0.1853], ["O", "2i", 0.3057, 0.1011, 0.4366], ["O", "2i", 0.3648, 0.7586, 0.4078], ["O", "2i", 0.3852, 0.6102, 0.6792], ["O", "2i", 0.4819, 0.927, 0.2152]], "relaxed_in": "r²SCAN+rVV10", "starting_structure": "a measured one from the Crystallography Open Database"}, "values": {"sites": {"K": {"Vzz_1e21_V_per_m2": 1.9, "asymmetry": 0.84, "Vzz_axis": "at 62° to its shortest bond (to O)", "isotope": "39K", "quadrupole_coupling_size_MHz": 2.77, "highest_NQR_line_MHz": 1.54}, "Dy": {"Vzz_1e21_V_per_m2": null}, "H1": {"Vzz_1e21_V_per_m2": 3.46, "asymmetry": 0.12, "isotope": "2H", "quadrupole_coupling_size_MHz": 0.239, "highest_NQR_line_MHz": 0.187}, "H2": {"Vzz_1e21_V_per_m2": 2.92, "asymmetry": 0.15, "isotope": "2H", "quadrupole_coupling_size_MHz": 0.202, "highest_NQR_line_MHz": 0.159}, "H3": {"Vzz_1e21_V_per_m2": 2.79, "asymmetry": 0.08, "isotope": "2H", "quadrupole_coupling_size_MHz": 0.193, "highest_NQR_line_MHz": 0.148}, "C1": {"Vzz_1e21_V_per_m2": 3.78, "asymmetry": 0.3}, "C2": {"Vzz_1e21_V_per_m2": 3.59, "asymmetry": 0.24}, "C3": {"Vzz_1e21_V_per_m2": 3.66, "asymmetry": 0.24}, "C4": {"Vzz_1e21_V_per_m2": 2.37, "asymmetry": 0.26}, "C5": {"Vzz_1e21_V_per_m2": 2.54, "asymmetry": 0.17}, "C6": {"Vzz_1e21_V_per_m2": 2.78, "asymmetry": 0.06}, "C7": {"Vzz_1e21_V_per_m2": 3.84, "asymmetry": 0.28}, "O1": {"Vzz_1e21_V_per_m2": -11.2, "asymmetry": 0.69, "isotope": "17O", "quadrupole_coupling_size_MHz": 6.94, "highest_NQR_line_MHz": 1.93}, "O2": {"Vzz_1e21_V_per_m2": -12.2, "asymmetry": 0.46, "isotope": "17O", "quadrupole_coupling_size_MHz": 7.55, "highest_NQR_line_MHz": 2.18}, "O3": {"Vzz_1e21_V_per_m2": -11.4, "asymmetry": 0.83, "isotope": "17O", "quadrupole_coupling_size_MHz": 7.05, "highest_NQR_line_MHz": 1.92}, "O4": {"Vzz_1e21_V_per_m2": -11.8, "asymmetry": 0.66, "isotope": "17O", "quadrupole_coupling_size_MHz": 7.28, "highest_NQR_line_MHz": 2.04}, "O5": {"Vzz_1e21_V_per_m2": -13.3, "asymmetry": 0.77, "isotope": "17O", "quadrupole_coupling_size_MHz": 8.26, "highest_NQR_line_MHz": 2.27}, "O6": {"Vzz_1e21_V_per_m2": -12.2, "asymmetry": 0.54, "isotope": "17O", "quadrupole_coupling_size_MHz": 7.56, "highest_NQR_line_MHz": 2.16}, "O7": {"Vzz_1e21_V_per_m2": -12.0, "asymmetry": 0.51, "isotope": "17O", "quadrupole_coupling_size_MHz": 7.4, "highest_NQR_line_MHz": 2.12}, "O8": {"Vzz_1e21_V_per_m2": -12.5, "asymmetry": 0.39, "isotope": "17O", "quadrupole_coupling_size_MHz": 7.73, "highest_NQR_line_MHz": 2.25}, "O9": {"Vzz_1e21_V_per_m2": -12.6, "asymmetry": 0.61, "isotope": "17O", "quadrupole_coupling_size_MHz": 7.77, "highest_NQR_line_MHz": 2.19}}}, "ground_state": {"method": "r²SCAN+rVV10", "program": "our DFT code", "energy_above_hull_meV_per_atom": 98, "magnetic_order_without_4f_moments": "none"}, "notes_on_the_results": {"notes": ["In 10²¹ V/m², Vzz comes out as −7.24 (asymmetry 0.79) at Dy. That isn't given as a value, since the 4f electrons are frozen as a round shell, which leaves out their own gradient.", "Where the asymmetry is near 1, Vzz's sign and axis say little."]}, "run_times": {"this_property": ["Our DFT code, r²SCAN+rVV10 single point with electric field gradients (42 atoms, 96 k-points): 36 s on 16 vCPUs (AMD EPYC)."]}}